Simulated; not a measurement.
{"formula": "Sr6AuZn2", "space_group": "C2/m", "property": "relaxed structure and formation energy", "method": {"name": "r²SCAN", "program": "dft", "known_error": "On alloys and other crystals with few anions or none in our tests, it missed measured formation enthalpies by 0.05 eV per atom and volumes by 1.5% on average. Its competing phases and elements may have used any of our builds. Put on one zero, their energies agreed within 0.13 meV per atom in nine of ten, but about one magnetic run in fifty ended in another state."}, "notes": ["A learned potential took the relaxation's first steps, and DFT finished it. No distortion of lower symmetry was looked for, except any that an order of spins or orbitals brings, so the crystal may be unstable against one.", "The hull is built from a list of measured and predicted phases of these elements, in the same method. Most of those were relaxed by a learned potential and then loosely by DFT, which in a few left the potential's cell as it was.", "In our tests the cohesive energies of 22 transition metals missed by 0.4 eV per atom on average, and a compound carries its elements' errors in proportion.", "The states at the Fermi level are averaged over about 0.1 eV.", "A label such as Sr1 counts that element's sites, in the structure's order.", "The formation energy is relative to fcc Sr (ferromagnetic in r²SCAN, unlike the real metal; the moments lower that metal by about 8 meV per Sr atom), fcc Au and hcp Zn.", "Our list of phases has no other structure of this formula, so none was compared."], "caution": "Some of these results are doubtful; see the notes after them.", "structure": {"cell": {"a": 15.273, "b": 11.753, "c": 15.243, "beta": 96.54}, "sites": [["Sr", "4i", 0.0526, 0, 0.2255], ["Sr", "4i", 0.2245, 0, 0.0533], ["Sr", "4i", 0.2693, 0, 0.438], ["Sr", "4i", 0.4362, 0, 0.2704], ["Sr", "8j", 0.0964, 0.277, 0.4048], ["Sr", "8j", 0.0966, 0.2263, 0.9037], ["Sr", "8j", 0.148, 0.159, 0.6505], ["Sr", "8j", 0.149, 0.3429, 0.147], ["Au", "2a", 0, 0, 0], ["Au", "2d", 0, 0.5, 0.5], ["Au", "4i", 0.1737, 0, 0.8253], ["Zn", "4i", 0.054, 0, 0.45], ["Zn", "4i", 0.4484, 0, 0.0525], ["Zn", "8j", 0.245, 0.1265, 0.2485]], "relaxed_in": "r²SCAN", "before_relaxation": {"source": "a calculated one from the Alexandria database", "space_group": "Immm", "cell": {"a": 10.928, "b": 11.133, "c": 11.148}, "sites": [["Sr", "8l", 0, 0.2665, 0.1887], ["Sr", "8m", 0.2484, 0, 0.1694], ["Sr", "8n", 0.3069, 0.33, 0], ["Au", "2a", 0, 0, 0], ["Au", "2d", 0.5, 0, 0.5], ["Zn", "4h", 0, 0.3889, 0.5], ["Zn", "4i", 0, 0, 0.346]]}}, "values": {"formation_energy_eV_per_atom": -0.233, "energy_above_hull_meV_per_atom": 56, "cohesive_energy_eV_per_atom": 2.14, "band_gap_eV": 0.0, "states_at_fermi_level_per_eV_per_atom": 0.78, "unenhanced_sommerfeld_coefficient_mJ_per_K2_per_mol_of_atoms": 1.83, "density_g_per_cm3": 4.17, "volume_Å3_per_atom": 37.76, "magnetic_order": "antiferromagnetic", "kind_of_order_is_decided_in_this_method": false, "net_moment_μB_per_formula_unit": 0.0, "dimensions_of_bonding": 3, "is_polar": false, "nearest_neighbours_Å": {"Zn–Zn": 2.37, "Sr–Au": 3.2, "Sr–Zn": 3.23}, "neighbours": {"Sr1": "3 Zn (2 at 3.28 and 1 at 3.42 Å), 2 Au at 3.44 and 3.45 Å and 8 Sr at 3.89 to 4.36 Å", "Sr2": "3 Zn (2 at 3.31 and 1 at 3.42 Å), 2 Au at 3.43 and 3.47 Å and 7 Sr (2 at 3.88, 1 at 3.92 and 4 at 4.22 Å)", "Sr3": "3 Zn (2 at 3.23 and 1 at 3.31 Å), 1 Au at 3.54 Å and 5 Sr (1 at 3.81, 2 at 3.96 and 2 at 4.19 Å)", "Sr4": "3 Zn (2 at 3.26 and 1 at 3.35 Å), 1 Au at 3.52 Å and 5 Sr (1 at 3.81, 2 at 3.99 and 2 at 4.16 Å)", "Sr5": "2 Zn at 3.40 and 3.90 Å, 1 Au at 3.41 Å and 9 Sr at 3.96 to 4.36 Å", "Sr6": "2 Au at 3.20 and 3.45 Å, 2 Zn at 3.37 and 3.94 Å and 8 Sr at 3.88 to 4.22 Å", "Sr7": "1 Au at 3.24 Å, 3 Zn (1 at 3.29, 1 at 3.73 and 1 at 3.78 Å) and 10 Sr at 3.74 to 4.46 Å", "Sr8": "3 Zn (1 at 3.24 and 2 at 3.72 Å), 1 Au at 3.27 Å and 7 Sr at 3.69 to 4.22 Å", "Au1": "8 Sr (2 at 3.43, 2 at 3.44 and 4 at 3.45 Å)", "Au2": "8 Sr (4 at 3.41, 2 at 3.52 and 2 at 3.54 Å) [cube]", "Au3": "8 Sr at 3.20 to 3.47 Å", "Zn1 and Zn2": "1 Zn at 2.37 Å and 8 Sr at 3.31 to 3.78 Å", "Zn3": "1 Zn at 2.97 Å and 8 Sr (6 at 3.23 to 3.31 and 2 at 3.90 to 3.94 Å)"}, "shortest_distances_of_other_pairs_Å": {"Au–Au": 3.97}, "lowest_mixture_of_other_formulas": [{"formula": "SrZn", "space_group": "Pnma", "share_of_atoms": 0.444, "formation_energy_eV_per_atom": -0.201, "structure_is_from": "the Materials Project"}, {"formula": "Sr5Au2", "space_group": "C2/c", "share_of_atoms": 0.389, "formation_energy_eV_per_atom": -0.513, "structure_is_by_analogy": true}, {"formula": "Sr", "share_of_atoms": 0.167}], "energy_above_that_mixture_meV_per_atom": 56}, "notes_on_the_results": {"notes": ["The crystal's relaxation began in space group Immm with 18 atoms in the primitive cell, and didn't keep that symmetry.", "The magnetic order is undecided, since a start with parallel spins from this structure ends lower. DFT often gives a metal weak moments that the real one lacks, so this one's may not be real.", "Relaxed from the crystal's structure, a start with parallel spins ends as low or lower, so the magnetic order is in doubt.", "A further run with spin–orbit coupling didn't finish."]}, "run_times": {"relaxation_and_ground_state": ["The learned potential PET-MAD, first guess at the structure, which DFT may not use (18 atoms): 14 s on 4 vCPUs (AMD EPYC).", "r²SCAN single point, 2 runs (18 atoms): 36 s (72 k-points, light settings) and 2.5 min (16 k-points, spin-polarised) on 4 vCPUs (Intel Xeon).", "r²SCAN single point, 20 runs (spin-polarised): from 21 s (36 atoms, 36 k-points, light settings) to 5.9 min (36 atoms, 32 k-points, light settings) on 16 vCPUs, summing to 44 min.", "r²SCAN relaxation, 9 runs (spin-polarised): from 2.5 min (18 atoms, 192 k-points, 2 steps) to 90 min (72 atoms, 64 k-points, 20 steps) on 16 vCPUs, summing to 3.1 h.", "r²SCAN single point with band energies (72 atoms, 64 k-points, bands at 50 k-points, spin-polarised): 35 min on 16 vCPUs (Intel Xeon).", "r²SCAN single point with density of states (72 atoms, 9 k-points, 72-point k-mesh for the density of states, spin-polarised): 9.3 min on 16 vCPUs (Intel Xeon).", "r²SCAN+SOC single point with density of states, unfinished (72 atoms, 9 k-points, 72-point k-mesh for the density of states): 5.1 h on 32 vCPUs (Intel Xeon).", "Together these used 238 vCPU-hours."]}}